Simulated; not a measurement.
{"formula": "MgFe2(PO4)2", "space_group": "C2/c", "property": "relaxed structure and formation energy", "method": {"name": "r²SCAN+U (U = 2.5 eV on Fe)", "program": "dft", "known_error": "On oxides and halides with a U in our tests, it missed measured formation enthalpies by 0.03 eV per atom and volumes by 1% on average. Its competing phases and elements may have used any of our builds. Put on one zero, their energies agreed within 0.13 meV per atom in nine of ten, but about one magnetic run in fifty ended in another state."}, "notes": ["DFT took every step of the relaxation. No distortion of lower symmetry was looked for, except any that an order of spins or orbitals brings, so the crystal may be unstable against one.", "The hull is built from a list of measured and predicted phases of these elements, in the same method. Most of those were relaxed by a learned potential and then loosely by DFT, which in a few left the potential's cell as it was.", "The energies of the metals with a U, and of O₂, F₂ and Cl₂, each have a shift that is fitted to measured formation enthalpies.", "A label such as Fe1 counts that element's sites, in the structure's order.", "The formation energy is relative to hcp Mg, Fe's fitted energy, black P (measured enthalpies usually start from red P or else from white P, which lies higher) and O₂'s fitted energy.", "In our tests on oxides, the gap in r²SCAN with a U missed measured ones by 0.5 eV on average, and was about as often too wide as too narrow.", "r²SCAN+U can choose the wrong magnetic order, or give one to a crystal that really has none."], "caution": "Some of these results are doubtful; see the notes after them.", "structure": {"cell": {"a": 16.439, "b": 5.144, "c": 16.382, "beta": 120.41}, "sites": [["Mg", "8f", 0.1527, 0.2084, 0.1234], ["Fe", "4c", 0.25, 0.25, 0], ["Fe", "4e", 0, 0.0288, 0.25], ["Fe", "8f", 0.0941, 0.1949, 0.4652], ["P", "8f", 0.0236, 0.302, 0.6136], ["P", "8f", 0.2107, 0.2251, 0.3544], ["O", "8f", 0.032, 0.405, 0.0973], ["O", "8f", 0.0625, 0.242, 0.7172], ["O", "8f", 0.0821, 0.2218, 0.9495], ["O", "8f", 0.0816, 0.1427, 0.5805], ["O", "8f", 0.1149, 0.2171, 0.3527], ["O", "8f", 0.2006, 0.2532, 0.2592], ["O", "8f", 0.2336, 0.0436, 0.5787], ["O", "8f", 0.2328, 0.4752, 0.0946]], "relaxed_in": "r²SCAN+U (U = 2.5 eV on Fe)", "before_relaxation": {"source": "a calculated one from the Materials Project", "space_group": "C2/c", "cell": {"a": 17.003, "b": 5.129, "c": 16.548, "beta": 119.96}, "sites": [["Mg", "8f", 0.1496, 0.2088, 0.1236], ["Fe", "4c", 0.25, 0.25, 0], ["Fe", "4e", 0, 0.0748, 0.25], ["Fe", "8f", 0.0952, 0.201, 0.466], ["P", "8f", 0.021, 0.2991, 0.6112], ["P", "8f", 0.2119, 0.2245, 0.3558], ["O", "8f", 0.0308, 0.3987, 0.1047], ["O", "8f", 0.0523, 0.2104, 0.7102], ["O", "8f", 0.0812, 0.2278, 0.9589], ["O", "8f", 0.083, 0.1563, 0.5806], ["O", "8f", 0.1191, 0.2237, 0.3559], ["O", "8f", 0.2014, 0.2697, 0.2612], ["O", "8f", 0.2298, 0.0551, 0.5725], ["O", "8f", 0.2373, 0.4624, 0.0995]]}}, "values": {"formation_energy_eV_per_atom": -2.378, "energy_above_hull_meV_per_atom": 42, "band_gap_eV": 2.76, "gap_is_direct": false, "least_direct_gap_eV": 2.96, "density_g_per_cm3": 3.62, "volume_Å3_per_atom": 11.49, "magnetic_order": "ferrimagnetic", "kind_of_order_is_decided_in_this_method": false, "net_moment_μB_per_formula_unit": 4.0, "dimensions_of_bonding": 3, "is_polar": false, "nearest_neighbours_Å": {"P–O": 1.49, "Fe–O": 1.96, "Mg–O": 1.96}, "neighbours": {"Mg": "6 O at 1.96 to 2.47 Å", "Fe1": "6 O (2 at 2.07, 2 at 2.09 and 2 at 2.45 Å)", "Fe2": "4 O (2 at 1.96 and 2 at 2.03 Å) [FeO₄, with angles of 89, 100, 121 and 123°]", "Fe3": "6 O (5 at 2.02 to 2.24 and 1 at 2.77 Å) [1 more O at 3.01 Å]", "P1 and P2": "4 O at 1.49 to 1.56 Å", "O1 and O4": "1 P at 1.55 Å, 1 Mg at 2.07 Å and 1 Fe at 2.02 to 2.09 Å", "O2": "1 P at 1.51 Å and 1 Fe at 1.96 Å (P–O–Fe 118°)", "O3": "1 P at 1.56 Å, 2 Fe at 2.16 and 2.45 Å and 1 Mg at 2.47 Å", "O5": "1 P at 1.56 Å and 2 Fe at 2.03 and 2.04 Å", "O6": "1 P at 1.49 Å and 1 Mg at 1.96 Å", "O7": "1 P at 1.56 Å, 2 Fe at 2.09 and 2.24 Å and 1 Mg at 2.23 Å", "O8": "1 P at 1.56 Å, 2 Fe at 2.07 and 2.77 Å and 1 Mg at 2.11 Å"}, "shortest_distances_of_other_pairs_Å": {"Fe–P": 2.99, "Mg–Fe": 3.07, "Fe–Fe": 3.17}, "lowest_mixture_of_other_formulas": [{"formula": "Fe3(PO4)2", "space_group": "P2_1/c", "share_of_atoms": 0.667, "formation_energy_eV_per_atom": -2.156, "structure_is_from": "the Materials Project"}, {"formula": "Mg3(PO4)2", "space_group": "P2_1/c", "share_of_atoms": 0.333, "formation_energy_eV_per_atom": -2.946, "structure_is_from": "the Materials Project"}], "energy_above_that_mixture_meV_per_atom": 42}, "notes_on_the_results": {"notes": ["Through its 6 O, Mg shares faces with 2 Fe, and corners with 2 Fe and 6 P. Through its 6 O, Fe1 shares faces with 2 Mg, edges with 2 Fe, and corners with 2 Fe (Fe–O–Fe 98°) and 6 P. Through its 4 O, Fe2 shares corners with 2 Fe (Fe–O–Fe 102°) and 4 P. Through its 6 O, Fe3 shares a face with 1 Mg, edges with 1 Fe and 1 P, and corners with 2 Mg, 2 Fe (Fe–O–Fe 98 to 102°) and 4 P. Through its 4 O, P1 shares corners with 3 Mg and 5 Fe. Through its 4 O, P2 shares an edge with 1 Fe, and corners with 3 Mg and 4 Fe.", "Started from a learned potential's guess instead, DFT ends with 20 of the 52 atoms over 0.15 Å from the places that are given, by up to 0.45 Å for O, in a cell that is strained by up to 3%, and with other spins. That is 12 meV higher for all 52 atoms together, though on another k-mesh.", "Another structure of this formula, one from the Materials Project in space group P1, lies 4 meV per atom below the crystal, which counts as a tie, and has nearly the same volume.", "The magnetic order is undecided, since the lowest states are too close to rank with confidence.", "Occupations of the d shells' natural orbitals, out of 1 for each spin, with U = 2.5 eV on Fe: Fe1, majority 1.00 × 3, 0.99 × 2 and minority 0.99, 0.12, 0.06, 0.03, 0.02; Fe2, majority 1.00 × 2, 0.99 × 3 and minority 0.98, 0.11, 0.07, 0.05 × 2; Fe3, majority 1.00 × 3, 0.99 × 2 and minority 0.98, 0.13, 0.06, 0.04, 0.03.", "The electrons with a U may settle in several states, and this is the lowest that a search found in this cell.", "The band gap runs from the top of the valence bands at Γ in the majority spin to the bottom of the conduction bands at Γ in the other. The least direct gap within one spin lies at Γ."]}, "run_times": {"relaxation_and_ground_state": ["The learned potential PET-OMat, first guess at the structure, which DFT may not use (52 atoms): 15 s on 4 vCPUs (Intel Xeon).", "r²SCAN+U single point, 113 runs: from 9 s (52 atoms, 24 k-points, light settings) to 2.9 min (104 atoms, 12 k-points, spin-polarised, light settings) on 16 vCPUs, summing to 79 min.", "r²SCAN+U search for the lowest filling of the orbitals, 3 runs (52 atoms, 5 k-points, spin-polarised, light settings): 88 s to 14 min each on 4 vCPUs, summing to 24 min.", "r²SCAN+U search for the lowest filling of the orbitals (104 atoms, 4 k-points, spin-polarised, light settings): 1.7 min on 16 vCPUs (AMD EPYC).", "r²SCAN+U relaxation, 3 runs (52 atoms, spin-polarised): from 33 s (15 k-points, 7 steps) to 69 s (25 k-points, 8 steps) on 16 vCPUs, summing to 2.2 min.", "r²SCAN+U single point with band energies, 2 runs (52 atoms, 80 k-points, spin-polarised): 79 s (bands at 14 k-points) and 1.7 min (bands at 63 k-points) on 16 vCPUs (AMD EPYC).", "Together these used 25 vCPU-hours."]}}